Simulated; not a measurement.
{"formula": "K5UBr8", "space_group": "I-4", "property": "Bader charges", "method": {"name": "r²SCAN+U (U = 1 eV on uranium), with Bader's analysis of the density", "program": "our DFT code", "known_error": "In our tests on over 100 crystals, our DFT code's and VASP's mean charges of an element differed by 0.01 e in the median, and by about 0.3 e at most, in perchlorates, where our DFT code's match a calculation with all the electrons."}, "notes": ["A Bader charge is not an oxidation state: in a salt it's usually smaller, and in an alloy it also counts how the atoms share the space.", "Our own script averages the atoms' charges, and gives any maximum of the density on a bond between two like atoms of a non-metal or metalloid to those atoms.", "The values leave out spin–orbit coupling.", "The remaining notes are on the crystal's structure and ground state.", "The ground state's moments on uranium are the spins alone, without the orbital moments that spin–orbit coupling brings. The real moments on uranium, and their order, may be quite different, or they may vanish.", "In our tests on UO₂, CeO₂ and CeF₃, the gap in r²SCAN+U was about 1 to 3 eV too narrow (against the measured gaps in Chen and Kaltsoyannis, J. Phys. Chem. C 126, 11426, 2022; Lukens et al., Chemical Science, 2023; and Itoh et al., Journal of Luminescence, 2009).", "r²SCAN+U can choose the wrong magnetic order, or give one to a crystal that really has none."], "caution": "The crystal's structure or ground state is in some doubt; see the notes after the results.", "structure": {"cell": {"a": 9.678, "c": 9.723}, "sites": [["K", "2a", 0, 0, 0], ["K", "8g", 0.1193, 0.2541, 0.6392], ["U", "2c", 0, 0.5, 0.25], ["Br", "8g", 0.065, 0.3293, 0.9733], ["Br", "8g", 0.069, 0.2021, 0.3145]], "relaxed_in": "r²SCAN+U (U = 1 eV on uranium)", "starting_structure": "a calculated one from the Alexandria database"}, "values": {"mean_charges_e": {"K": 0.85, "U": 2.06, "Br": -0.79}, "mean_basin_volumes_Å3": {"K": 21.8, "U": 22.9, "Br": 40.4}}, "ground_state": {"method": "r²SCAN+U", "program": "our DFT code", "energy_above_hull_meV_per_atom": 29, "magnetic_order": "ferromagnetic", "kind_of_order_is_decided_in_this_method": false}, "notes_on_the_results": {"notes": ["The remaining notes are on the crystal's structure and ground state.", "The magnetic order is undecided, since the lowest states are too close to rank with confidence. The spins lie 8.4 Å or more apart and hardly couple, so they would be paramagnetic at all but the lowest temperatures.", "An order of the f orbitals strains the crystal by up to 0.2% and shifts atoms by up to 0.03 Å, which is averaged out in the structure that is given."]}, "run_times": {"this_property": ["Our DFT code, r²SCAN+U single point with Bader charges (14 atoms, 96 k-points, spin-polarised): 1.9 min on 16 vCPUs (Intel Xeon)."]}}